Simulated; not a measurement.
{"formula": "Sr2NiPdP2", "space_group": "P-6m2", "property": "electric field gradients and quadrupole couplings", "method": {"name": "r²SCAN", "program": "dft", "known_error": "In our tests on 74 crystals, none a known magnet or with a U, 83 quadrupole couplings lay typically 10% from the measured ones, but small ones can be far off, and in four salts with nearly degenerate d orbitals Fe's Mössbauer splittings were mostly 1.6 to 3 times too large."}, "notes": ["The gradients are those of the magnetic state, whose order, uneven filling of the orbitals or slight distortion can give a site a gradient or an asymmetry that the structure's symmetry forbids."], "caution": "Some of these results are doubtful; see the notes after them.", "structure": {"cell": {"a": 4.036, "c": 8.947}, "sites": [["Sr", "2g", 0, 0, 0.2444], ["Ni", "1c", "1/3", "2/3", 0], ["Pd", "1f", "2/3", "1/3", 0.5], ["P", "1d", "1/3", "2/3", 0.5], ["P", "1e", "2/3", "1/3", 0]], "relaxed_in": "r²SCAN", "starting_structure": "a calculated one from the Open Quantum Materials Database"}, "values": {"sites": null}, "ground_state": {"method": "r²SCAN", "program": "dft", "energy_above_hull_meV_per_atom": 49, "magnetic_order": "ferromagnetic", "kind_of_order_is_decided_in_this_method": false}, "notes_on_the_results": {"notes": ["The gradients are for atoms at rest. Vzz is the tensor's principal value of largest size, in 10²¹ V/m², and η its asymmetry. C_Q is the size of eQVzz/h, for ⁶¹Ni, which has spin 3/2 and Q = +162 mb (Stone, IAEA, INDC(NDS)-0833, 2021). A site's number counts its element's sites in the structure's order. None is given as a value, since a gradient at Ni didn't settle.", "The gradient at Ni didn't settle, since its Vzz of about +0.62 changes by 0.18 on a coarser mesh of k-points.", "Vzz at other sites: Sr −3.98, Pd +8.18, P1 −3.54, P2 −1.95. Vzz at Pd is unsure, since it's what is left of large parts that cancel, on which our codes have disagreed.", "At another element's site that isn't called unsure, a coarser mesh of k-points may change the gradient by up to a quarter, or by 0.04 × 10²¹ V/m² where it is small.", "The remaining notes are on the crystal's structure and ground state.", "The magnetic order is undecided, since the lowest states are too close to rank with confidence. DFT often gives a metal weak moments that the real one lacks, so this one's may not be real."]}, "run_times": {"this_property": ["r²SCAN single point with electric field gradients, 2 runs (6 atoms, spin-polarised): 32 s (1,792 k-points) and 45 s (3,600 k-points) on 16 vCPUs (AMD EPYC)."]}}